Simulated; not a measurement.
{"series": "on TiN(111), with a full layer of NH in the places of the next N: TiCl₄ loses one Cl after another, the first as it arrives from the gas", "what_changes": "the number of ligands already lost", "about": "These values are gathered from the members' own records, and the series may have further members that aren't given here. A pair of members is compared in the methods that have both. The methods disagree on it if two put it in opposite orders, each by more than any stated margin, and it's otherwise too close to tell if one is within that margin. Signs are counted likewise. A percentage is null where the mean size is within the margin. Agreement between methods doesn't show that they're right.", "quantities": [{"quantity": "the barrier from the lowest earlier minimum on the surface to the saddle, in eV", "methods_and_checks": ["Plane-wave PAW DFT on slabs in the DFT code, with no zero-point terms. A learned potential proposed the structures, r²SCAN+rVV10 converged them, and any other method is a single point on those. This sort of step missed our check against measurements. Against 4 measured apparent activation energies, of silanes with silica's OH and of water with Al–CH₃, with zero-point terms added, r²SCAN+rVV10 was off by 0.27 eV on average (31% of their mean size), and too low in 2. On the same structures the error was 0.26 eV (30%) in HSE06-D3(BJ), 0.28 eV (33%) in rev-vdW-DF2, 0.48 eV (56%) in RPBE. Of 5 differences over 0.3 eV between those cases, r²SCAN+rVV10 had the right sign in 3, and was off by 0.45 eV (55%) on average. One reference was measured in supercritical CO₂, and one is our slope through two measured rates. No barrier of a metal precursor, or on a nitride, was checked. As a rough test of energies, one molecule's ligand exchanges in r²SCAN+rVV10 released this share of a whole cycle's measured heat, which includes the film's condensation: 72% for Al₂O₃. RPBE has no dispersion term, so can put a state that dispersion binds, as it does a large adsorbed molecule, far too high. The methods' agreement is therefore also counted without it."], "members": [{"member": "0", "note": "Its own record lists a doubt.", "r²SCAN+rVV10": 0.86, "rev-vdW-DF2": 1.03, "RPBE": 1.78}, {"member": "1", "r²SCAN+rVV10": 0.63, "rev-vdW-DF2": 0.55, "RPBE": 0.48}], "agreement": {"margin": 0.03, "all methods but RPBE": {"on_each_member's_sign": {"agree": 2, "disagree": 0}, "on_each_pair's_order": {"agree": 1, "disagree": 0}}, "all methods": {"on_each_member's_sign": {"agree": 2, "disagree": 0}, "on_each_pair's_order": {"agree": 1, "disagree": 0}}, "rev-vdW-DF2 against r²SCAN+rVV10": {"on_each_member's_sign": {"agree": 2, "disagree": 0}, "on_each_pair's_order": {"agree": 1, "disagree": 0}, "mean_difference": 0.045, "mean_absolute_difference_as_percent_of_the_mean_size": 16.8, "mean_absolute_difference_in_changes_between_members_as_percent_of_their_mean_size": 108.7}, "RPBE against r²SCAN+rVV10": {"on_each_member's_sign": {"agree": 2, "disagree": 0}, "on_each_pair's_order": {"agree": 1, "disagree": 0}, "mean_difference": 0.385, "mean_absolute_difference_as_percent_of_the_mean_size": 71.8, "mean_absolute_difference_in_changes_between_members_as_percent_of_their_mean_size": 465.2}}}, {"quantity": "the largest rise on the whole way from the reactants to the products, any desorption included, in eV", "methods_and_checks": ["Plane-wave PAW DFT on slabs in the DFT code, with no zero-point terms. A learned potential proposed the structures, r²SCAN+rVV10 converged them, and any other method is a single point on those. This sort of step missed our check against measurements. Against 4 measured apparent activation energies, of silanes with silica's OH and of water with Al–CH₃, with zero-point terms added, r²SCAN+rVV10 was off by 0.27 eV on average (31% of their mean size), and too low in 2. On the same structures the error was 0.26 eV (30%) in HSE06-D3(BJ), 0.28 eV (33%) in rev-vdW-DF2, 0.48 eV (56%) in RPBE. Of 5 differences over 0.3 eV between those cases, r²SCAN+rVV10 had the right sign in 3, and was off by 0.45 eV (55%) on average. One reference was measured in supercritical CO₂, and one is our slope through two measured rates. No barrier of a metal precursor, or on a nitride, was checked. As a rough test of energies, one molecule's ligand exchanges in r²SCAN+rVV10 released this share of a whole cycle's measured heat, which includes the film's condensation: 72% for Al₂O₃. RPBE has no dispersion term, so can put a state that dispersion binds, as it does a large adsorbed molecule, far too high. The methods' agreement is therefore also counted without it."], "members": [{"member": "0", "note": "Its own record lists a doubt.", "r²SCAN+rVV10": 0.86, "rev-vdW-DF2": 1.03, "RPBE": 1.78}, {"member": "1", "r²SCAN+rVV10": 0.99, "rev-vdW-DF2": 0.85, "RPBE": 0.48}], "agreement": {"margin": 0.03, "all methods but RPBE": {"on_each_member's_sign": {"agree": 2, "disagree": 0}, "on_each_pair's_order": {"agree": 0, "disagree": 1}}, "all methods": {"on_each_member's_sign": {"agree": 2, "disagree": 0}, "on_each_pair's_order": {"agree": 0, "disagree": 1}}, "rev-vdW-DF2 against r²SCAN+rVV10": {"on_each_member's_sign": {"agree": 2, "disagree": 0}, "on_each_pair's_order": {"agree": 0, "disagree": 1}, "mean_difference": 0.015, "mean_absolute_difference_as_percent_of_the_mean_size": 16.8, "mean_absolute_difference_in_changes_between_members_as_percent_of_their_mean_size": 238.5}, "RPBE against r²SCAN+rVV10": {"on_each_member's_sign": {"agree": 2, "disagree": 0}, "on_each_pair's_order": {"agree": 0, "disagree": 1}, "mean_difference": 0.205, "mean_absolute_difference_as_percent_of_the_mean_size": 77.3, "mean_absolute_difference_in_changes_between_members_as_percent_of_their_mean_size": 1100.0}}}, {"quantity": "the reaction energy, in eV", "methods_and_checks": ["Plane-wave PAW DFT on slabs in the DFT code, with no zero-point terms. A learned potential proposed the structures, r²SCAN+rVV10 converged them, and any other method is a single point on those. This sort of step missed our check against measurements. Against 4 measured apparent activation energies, of silanes with silica's OH and of water with Al–CH₃, with zero-point terms added, r²SCAN+rVV10 was off by 0.27 eV on average (31% of their mean size), and too low in 2. On the same structures the error was 0.26 eV (30%) in HSE06-D3(BJ), 0.28 eV (33%) in rev-vdW-DF2, 0.48 eV (56%) in RPBE. Of 5 differences over 0.3 eV between those cases, r²SCAN+rVV10 had the right sign in 3, and was off by 0.45 eV (55%) on average. One reference was measured in supercritical CO₂, and one is our slope through two measured rates. No barrier of a metal precursor, or on a nitride, was checked. As a rough test of energies, one molecule's ligand exchanges in r²SCAN+rVV10 released this share of a whole cycle's measured heat, which includes the film's condensation: 72% for Al₂O₃. RPBE has no dispersion term, so can put a state that dispersion binds, as it does a large adsorbed molecule, far too high. The methods' agreement is therefore also counted without it."], "members": [{"member": "0", "note": "Its own record lists a doubt.", "r²SCAN+rVV10": -0.82, "rev-vdW-DF2": -0.69, "RPBE": 0.37}, {"member": "1", "r²SCAN+rVV10": 0.99, "rev-vdW-DF2": 0.85, "RPBE": 0.23}], "agreement": {"margin": 0.03, "all methods but RPBE": {"on_each_member's_sign": {"agree": 2, "disagree": 0}, "on_each_pair's_order": {"agree": 1, "disagree": 0}}, "all methods": {"on_each_member's_sign": {"agree": 1, "disagree": 1}, "on_each_pair's_order": {"agree": 0, "disagree": 1}}, "rev-vdW-DF2 against r²SCAN+rVV10": {"on_each_member's_sign": {"agree": 2, "disagree": 0}, "on_each_pair's_order": {"agree": 1, "disagree": 0}, "mean_difference": -0.005, "mean_absolute_difference_as_percent_of_the_mean_size": 14.9, "mean_absolute_difference_in_changes_between_members_as_percent_of_their_mean_size": 14.9}, "RPBE against r²SCAN+rVV10": {"on_each_member's_sign": {"agree": 1, "disagree": 1}, "on_each_pair's_order": {"agree": 0, "disagree": 1}, "mean_difference": 0.215, "mean_absolute_difference_as_percent_of_the_mean_size": 107.7, "mean_absolute_difference_in_changes_between_members_as_percent_of_their_mean_size": 107.7}}}]}